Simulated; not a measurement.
{"step": "Ir(CH2CCH2)(CO)3* → Ir(CO)3* + CH2CCH2*", "face": "Ir(211)", "about": "Part of a network of reactions for the thermal atomic layer deposition of Ir on itself. The slab was cut from the crystal at rev-vdW-DF2's lattice (a = 3.859 Å), and is 8.5 Å thick, with its lowest 50% of atoms held. It has (111) terraces three atoms wide, between (100) steps. In rev-vdW-DF2's tests of this slab with Cl, CO and an adatom, a finer k-mesh than the energies' moved an energy of adsorption by up to 0.008 eV (0.4%), a wider cell (where the site was the same) by 0.009 eV (0.5%), and more held layers by 0.02 eV (1.2%), where the percentages are of those energies' mean size.", "method": "Plane-wave PAW DFT in our DFT code. rev-vdW-DF2 made the structures and vibrations, from starts that learned potentials proposed, and r²SCAN+rVV10, optB88-vdW and RPBE are single points on those structures. optB88-vdW is close kin to rev-vdW-DF2, so their agreement shows little, and RPBE has no dispersion, so it binds large fragments too weakly. A star marks what is adsorbed. Each fragment is alone in its cell on a clean face, where a film that grows is crowded and rough. Energies are electronic, with no zero-point energy unless they say so. The slab is Ir120, with its lowest 60 atoms held, in a cell of 1.82 nm² by 25 Å, with a dipole correction. Its k-mesh is 2×2 shifted for structures and 2×2 shifted for energies, which are extrapolated from a Gaussian smearing of 0.2 eV. Each energy had a search for lower electronic states. rev-vdW-DF2's also tested for a magnet, and the other methods have spin only where it found one. Wavenumbers are with the slab held still, so by the reduced mass the stretch of a bond to one of its atoms is too low, by up to about half where that atom is much the lighter. Reactants and products are each at their lowest found, and apart, from runs that aren't among those timed here. Atoms count as bonded within 1.22 times the sum of their covalent radii plus 0.1 Å, and hollows of different stacking aren't told apart.", "search": "The learned potential PET-MAD began 32 scans, and refined the lowest, which it also tried at 24 other places. Another learned potential climbed from 32 copies of the lowest tops. DFT tried 2 of the lowest paths, and a lower one may exist. Moves between sites and conformers are taken to be faster than the step. One calculator jumped between all these structures, which is the likely cause of any warning on its trajectory's energy.", "known_errors": ["Against 15 barriers of small molecules on Ru, Rh, Ir and NiAl, derived from measurements (three are those of functionals that match molecular beams, one of them RPBE), the mean absolute error was 0.41 eV (46% of the mean size) in rev-vdW-DF2, 0.50 (55%) in r²SCAN+rVV10, 0.35 (39%) in optB88-vdW and 0.16 (18%) in RPBE. On average rev-vdW-DF2 put the 7 from the gas 0.56 eV (77%) too low, the 5 splittings on the surface 0.29 eV (31%) too low and the 3 recombinations 0.28 eV (22%) too high. In rev-vdW-DF2, 29 differences between them of over 0.2 eV (0.87 on average) were 58% off, and 86% had the right sign. So rev-vdW-DF2 missed our pass mark (0.2 eV and 25%, with differences under 50% off and 85% right in sign). RPBE met it. Trends between faces are barely tested. No measured case had a halogen, a precursor or a large ligand, or was on Mo or a silicide.", "In all 26 whole reactions that were checked against tabulated enthalpies (of metal halides, carbonyls and RuO₄), all four methods put the way from the gaseous precursor to the film too far uphill, by a mean 1.6 to 1.9 eV a molecule (47% to 57% of the mean size). Their spread doesn't show this error, and how it's shared among the steps is unknown.", "A random 162 steps were searched again on PET-MAD alone, about three times as hard and from another seed. In rev-vdW-DF2 its top was over 0.1 eV lower (about 14% of a typical barrier) in 24, and that much higher in 11. Only 10 of the lower ones were converged saddles that lead to the products, and those were at most 0.5 eV lower.", "As a test of the program alone, VASP made r²SCAN+rVV10 single points on the same structures for 1099 steps of smaller fragments without spin. Its barriers differed from our DFT code's by a mean 0.004 eV (0.6% of their mean size), and by at most 0.03."], "outcome": "The top is a saddle that was converged on DFT's forces, with a negative curvature along its mode. DFT relaxations from its two sides gave the structures before and after it. Those could stop at 0.05 eV/Å, so either may be a shelf and no true minimum.", "top_above_the_reactants_eV": {"rev-vdW-DF2": 0.36, "r²SCAN+rVV10": 0.39, "optB88-vdW": 0.37, "RPBE": 0.37, "range": "0.03 eV, 8% of their mean size (0.03 eV without RPBE)"}, "reaction_energy_eV": {"rev-vdW-DF2": -1.22, "r²SCAN+rVV10": -1.25, "optB88-vdW": -1.14, "RPBE": -1.39, "range": "0.25 eV, 20% of their mean size (0.11 eV without RPBE)", "signs": "agree"}, "rates": {"about": "By transition-state theory, at kT/h over the highest in free energy of the top and the two sides, with no tunnelling, diffusion or count of equivalent paths. Where two fragments meet, a constant is per site, and is to be multiplied by both coverages. The adsorbate's atoms vibrate harmonically on a rigid slab, with imaginary modes and those under 50 cm⁻¹ raised to that, which understates the entropy of what is loosely bound.", "°C": [200, 300, 400], "forward": {"rev-vdW-DF2_zero_point_change_to_the_top_eV": -0.03, "rev-vdW-DF2_prefactor_over_the_top_at_300_°C_per_s": "3.9e+12", "log10_rate_constant_per_s": {"rev-vdW-DF2": [9.0, 9.7, 10.2], "r²SCAN+rVV10": [8.8, 9.5, 10.0], "optB88-vdW": [8.9, 9.6, 10.1], "RPBE": [9.0, 9.6, 10.1], "range": [0.2, 0.2, 0.2], "range_without_RPBE": [0.2, 0.2, 0.2]}}, "backward": {"rev-vdW-DF2_zero_point_change_to_the_top_eV": 0.01, "rev-vdW-DF2_prefactor_over_the_top_at_300_°C_per_s": "2.1e+12", "log10_rate_constant_per_s": {"rev-vdW-DF2": [-4.6, -1.6, 0.4], "r²SCAN+rVV10": [-5.2, -2.1, 0.0], "optB88-vdW": [-3.8, -1.0, 1.0], "RPBE": [-6.4, -3.2, -0.9], "range": [2.6, 2.2, 1.9], "range_without_RPBE": [1.4, 1.1, 1.0]}}}, "in_rev-vdW-DF2": {"apart": {"Ir(CH2CCH2)(CO)3*": "Ir to 4 Ir; C to 1 Ir (×5)", "Ir(CO)3*": "Ir to 5 Ir; C to 1 Ir (×2)", "CH2CCH2*": "C to 1 Ir (×2); C to 2 Ir"}, "along_the_path": {"before": {"eV_against_the_top_on_the_structures_mesh": -0.37, "parting_Ir1–C5_Å": 2.12, "bonded": "Ir to 4 Ir; C to 1 Ir (×5)"}, "top": {"eV_against_the_top_on_the_structures_mesh": 0.0, "parting_Ir1–C5_Å": 2.72, "bonded": "Ir to 3 Ir; C to 1 Ir (×4); C to 2 Ir"}, "after": {"eV_against_the_top_on_the_structures_mesh": -0.3, "parting_Ir1–C5_Å": 3.58, "bonded": "Ir to 4 Ir; C to 1 Ir (×4); C to 2 Ir"}}, "at_the_top": {"bonds_to_the_slab_Å": {"Ir1–Ir(s)": [2.7, 2.82, 2.82], "C2–Ir(s)": [2.14], "C5–Ir(s)": [2.06, 2.29], "C6–Ir(s)": [2.14], "C9–Ir(s)": [2.02], "C13–Ir(s)": [2.02]}, "own_bonds_Å": {"C2–C5": 1.44, "C5–C6": 1.42, "Ir1–C9": 2.02, "C9–O10": 1.19, "Ir1–C11": 1.87, "C11–O12": 1.16, "Ir1–C13": 2.09, "C13–O14": 1.19}, "bader_charge_e": -0.39, "bader_charges_e": {"Ir1": 0.43, "C2": -0.08, "C5": -0.28, "C6": -0.08, "C9": 0.81, "O10": -1.09, "C11": 0.97, "O12": -1.09, "C13": 0.82, "O14": -1.08}, "work_function_eV": {"clean": 5.53, "with_it": 5.51}, "d_band_centre_of_the_bonded_atoms_when_clean_eV": -2.13, "largest_move_of_a_slab_atom_Å": 0.2, "wavenumbers_cm-1": "181i 39 58 68 76 88 105 106 149 230 245 259 268 348 404 411 418 433 438 450 485 497 506 524 582 675 729 891 920 934 980 1029 1354 1409 1429 1745 1759 2005 3000 3002 3080 3090", "structure_Å": "Ir1 0.00 0.00 1.20; C2 -3.31 0.14 2.11; H3 -2.96 -0.60 2.83; H4 -4.38 0.36 2.18; C5 -2.41 1.17 1.67; C6 -2.20 2.55 1.97; H7 -2.74 2.94 2.84; H8 -1.23 3.02 1.80; C9 1.80 -0.89 1.42; O10 2.42 -1.38 2.31; C11 -0.34 -0.28 3.01; O12 -0.54 -0.47 4.13; C13 0.95 1.85 1.40; O14 1.06 2.49 2.39; Ir(s) -0.38 0.34 -1.45; Ir(s) 2.12 -0.61 -0.56; Ir(s) -2.59 -0.17 0.12; Ir(s) -3.19 2.62 0.08; Ir(s) 1.52 2.10 -0.52"}}, "notes": ["Whatever has over nine atoms other than H is in a wider cell than the rest. Each energy is taken against its own cell's clean slab."], "run_times": ["a search for a fragment's poses with the learned potential PET-MAD (134 atoms): 1,993 s on 16 vCPUs (Intel Xeon).", "a search for a step's saddles with the learned potential PET-MAD (134 atoms): 2,140 s on 16 vCPUs (AMD EPYC).", "rev-vdW-DF2 search for a saddle and its ends in our DFT code, with the learned potential PET-MAD choosing the steps, 2 runs (134 atoms): 1,710 to 2,546 s each on 16 vCPUs (Intel Xeon).", "rev-vdW-DF2 relaxation of a slab in our DFT code (120 atoms): 117 s on 16 vCPUs (AMD EPYC).", "rev-vdW-DF2 single point on a slab in our DFT code, with a search for lower electronic states, 3 runs (120 to 134 atoms): 74 to 692 s each on 16 vCPUs (AMD EPYC).", "r²SCAN+rVV10 single point on a slab in our DFT code, with a search for lower electronic states, 2 runs (120 to 134 atoms): 294 to 722 s each on 16 vCPUs (AMD EPYC, Intel Xeon).", "optB88-vdW single point on a slab in our DFT code, with a search for lower electronic states, 2 runs (120 to 134 atoms): 106 to 118 s each on 16 vCPUs (AMD EPYC).", "RPBE single point on a slab in our DFT code, with a search for lower electronic states, 2 runs (120 to 134 atoms): 75 to 81 s each on 16 vCPUs (AMD EPYC).", "searches for saddles and their ends with a learned potential, and not DFT (134 atoms): 40 s on one shared H100.", "rev-vdW-DF2 force constants of an adsorbate by finite differences in our DFT code, 3 runs (134 atoms): 1,040 to 1,618 s each on 16 vCPUs (AMD EPYC)."]}